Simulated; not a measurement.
{"formula": "Sr3InTi2O9", "space_group": "P-3m1", "property": "Bader charges", "method": {"name": "r²SCAN, with Bader's analysis of the density", "program": "our DFT code", "known_error": "In our tests on over 100 crystals, our DFT code's and VASP's mean charges of an element differed by 0.01 e in the median, and by about 0.3 e at most, in perchlorates, where our DFT code's match a calculation with all the electrons."}, "notes": ["A Bader charge is not an oxidation state: in a salt it's usually smaller, and in an alloy it also counts how the atoms share the space.", "Our own script averages the atoms' charges, and gives any maximum of the density on a bond between two like atoms of a non-metal or metalloid to those atoms.", "Electrons between the atoms, as in an electride, count as an atom's unless the density has a maximum there.", "The remaining notes are on the crystal's structure and ground state.", "r²SCAN can give a metal moments that are too large, or that the real one lacks, and can choose the wrong order."], "caution": "The crystal's structure or ground state is in some doubt; see the notes after the results.", "structure": {"cell": {"a": 5.652, "c": 6.956}, "sites": [["Sr", "1a", 0, 0, 0], ["Sr", "2d", "1/3", "2/3", 0.3244], ["In", "1b", 0, 0, 0.5], ["Ti", "2d", "1/3", "2/3", 0.8314], ["O", "3e", 0.5, 0, 0], ["O", "6i", 0.1729, 0.8271, 0.68]], "relaxed_in": "r²SCAN", "starting_structure": "a calculated one from the Alexandria database"}, "values": {"mean_charges_e": {"Sr": 1.64, "In": 2.0, "Ti": 2.34, "O": -1.29}, "mean_basin_volumes_Å3": {"Sr": 16.4, "In": 10.5, "Ti": 6.6, "O": 13.3}}, "ground_state": {"method": "r²SCAN", "program": "our DFT code", "energy_above_hull_meV_per_atom": 78, "magnetic_order": "ferromagnetic", "kind_of_order_is_decided_in_this_method": false}, "notes_on_the_results": {"notes": ["The remaining notes are on the crystal's structure and ground state.", "The magnetic order is undecided, since the lowest states are too close to rank with confidence.", "The ground state's Fermi level lies about 0.3 eV below a gap of about 3.1 eV, with 1 hole between them for every 15 atoms. The crystal's carriers and moments are those of holes in its anions' p bands. A functional without exact exchange spreads such holes too far, and so can a hybrid on the same symmetric structure. A real crystal would probably trap them, on single anions or in bonds between two, and not be a magnetic metal."]}, "run_times": {"this_property": ["Our DFT code, r²SCAN single point with Bader charges (15 atoms, 525 k-points, spin-polarised): 26 s on 16 vCPUs (AMD EPYC)."]}}